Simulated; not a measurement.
{"formula": "Ca3RhCu", "space_group": "Pmmn", "property": "optical response and colour of a metal", "method": {"name": "r²SCAN", "program": "dft", "known_error": "In our tests on 21 metals, its reflectance near 633 nm missed the measured one by 4 percentage points in the median, but by 19 to 28 in copper, TiN and AuAl₂, and in an earlier test by 38 in VN."}, "notes": ["The spectrum is that of independent particles, without local fields or spin–orbit coupling. The free electrons' damping isn't calculated, but taken as 0.1 eV. The transitions between bands are smeared by 0.1 eV, and their lifetimes, which would smooth peaks and dips, are left out.", "A reflectance is a flat surface's at normal incidence, and the colour is that of its mirror reflection in daylight. They and ε are means over polarisations. The film is free-standing and has that mean ε, and the sunlight is AM1.5G. The sphere is far smaller than the wavelength, and a value for a range is a mean over photon energy.", "r²SCAN puts the filled d bands of Cu too high, so any transitions from them begin too low, in a true metal by some tenths of an eV.", "The lowest plasmon is taken as the first energy at which ε₁ rises through zero with an ε₂ under 2, or under 5 if that zero is sharp. The strongest peak of energy loss can lie far higher. Over 8 eV ε₁ often grazes zero, so the plasmon can be many eV wide, and another zero could have counted. Its energy hasn't been tested against measurement."], "structure": {"origin_choice": 2, "cell": {"a": 4.247, "b": 9.18, "c": 6.466}, "sites": [["Ca", "2a", 0.25, 0.25, 0.2488], ["Ca", "4e", 0.25, 0.0554, 0.7258], ["Rh", "2b", 0.25, 0.75, 0.4482], ["Cu", "2b", 0.25, 0.75, 0.0688]], "relaxed_in": "r²SCAN", "starting_structure": "a calculated one from the Alexandria database"}, "values": {"unscreened_plasma_energy_of_free_electrons_eV": 3.43, "least_unscreened_plasma_energy_over_polarisations_eV": 2.93, "polarisation_of_plasmon_and_onset": "along c", "lowest_plasmon_eV": 9.76, "interband_onset_eV": null, "reflectance_percent": {"450 nm": 50, "550 nm": 53, "633 nm": 52, "650 nm": 53}, "permittivity_at_633_nm": {"ε1": -2.9, "ε2": 13}, "interband_ε2": {"0.5 eV": 43, "0.75 eV": 31, "1 eV": 25, "1.25 eV": 19, "1.5 eV": 16, "2 eV": 13, "3 eV": 7.9, "5 eV": 3.0}, "plasmonic_quality_−ε1/ε2_at_633_nm": 0.23, "colour_CIELAB": {"L*": 78, "a*": 0, "b*": 2, "C*": 2}, "sunlight_absorbed_by_an_opaque_piece_percent": 43, "daylight_through_a_10_nm_film_percent": 36, "width_of_hyperbolic_range_eV": 0.0, "absorption_of_a_small_sphere_in_water_um2_per_um3": {"400 to 700 nm": 26, "700 to 1350 nm": 7.3}, "mean_interband_ε2_from_800_to_2500_nm": 26}, "ground_state": {"method": "r²SCAN", "program": "dft", "energy_above_hull_meV_per_atom": 48, "magnetic_order": "none"}, "notes_on_the_results": {"notes": ["The free electrons' plasma energy is 3.43 eV (3.2 along a, 2.9 along b and 4.1 along c). The plasmon is given for light polarised along c, where the crystal conducts best. With the transitions between bands, the lowest plasmon lies at 9.76 eV, where that polarisation's ε₁ rises through zero and ε₂, with the free electrons' part, is 0.68.", "For light polarised along c, the ε₂ of the transitions between bands is already over 1 at 0.3 eV, the lowest energy that is looked at, so no onset is given. A clear window, in which it stays under 1 just above the plasmon, is looked for only where the plasmon lies under 5 eV.", "At 633 nm, by axis, ε is 1.6 + 12i along a, −2.2 + 14i along b and −8.2 + 12i along c. Depending on the polarisation, it reflects 43% along a, 51% along b and 63% along c, a contrast of 19 points by the unrounded values.", "The absorption of a small sphere of it in water has no strong, clear peak between 0.5 and 5 eV, but rises to 127 μm² per μm³ by 5 eV. The sphere's plasmon needs ε₁ near −3.5 and a small ε₂.", "From 0.91 eV to 1.52 eV, ε₁ is negative for one polarisation and positive for another, and that is the widest of several such stretches. But to count as hyperbolic it has to be larger in size than ε₂ in both, and no such range is 0.05 eV wide. Within that stretch it comes nearest at 1.00 eV, where ε is −6.7 + 22i along a, 0.96 + 24i along b and −19 + 33i along c."]}, "run_times": {"this_property": ["r²SCAN single point with independent-particle optics (10 atoms, 240 k-points, 120-point k-mesh for the optics, 178 bands, k·p interpolation between the k-points): 2.5 min on 4 vCPUs (AMD EPYC)."]}}